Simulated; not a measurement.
{"formula": "EuYNi2Ge4", "space_group": "Amm2", "property": "Mössbauer parameters", "of": {"nucleus": "151Eu"}, "method": {"name": "r²SCAN", "program": "dft", "known_error": "In our tests its isomer shifts missed 26 measured ones by 1.3 mm/s on average, of a range of 14."}, "notes": ["The parameters are for atoms at rest. Velocities are for the γ ray of 21.54 keV. The coupling is eQVzz, for the ground level's tabulated quadrupole moment Q of +903 mb (Stone, IAEA, INDC(NDS)-0833, 2021).", "The isomer shift is against EuF₃, from the density at the nucleus by a straight line that is fitted to the measured shifts of 26 sites. It spreads the shifts of Eu(II) about half as widely again as they are measured. For Eu(III) it has held only in oxides and a fluoride. Beside Cl and Br, r²SCAN left that ion partly divalent, and its shift 4 mm/s too low. We haven't compared this nucleus's calculated couplings with measured ones.", "Spin–orbit coupling is left out, which can move the gradients at and beside Eu. In our tests it moved some heavy elements' by next to nothing, and Bi's in Bi₂Se₃ by over half.", "The gradients are those of the magnetic state, whose order, uneven filling of the orbitals or slight distortion can give a site a gradient or an asymmetry that the structure's symmetry forbids.", "In a metal, Eu that is really trivalent or of intermediate valence can come out too nearly divalent, with a shift that is several mm/s too low.", "The remaining notes are on the crystal's structure and ground state.", "r²SCAN puts Eu's filled 4f levels too high, which narrows the gap of a compound of divalent Eu or closes it, and its volume can be 5% too small. It also binds trivalent Eu too weakly, by about 0.6 eV for each Eu atom beyond its usual error, in our test against measurement.", "r²SCAN can choose the wrong magnetic order in a metal."], "structure": {"cell": {"a": 4.125, "b": 4.193, "c": 16.782}, "sites": [["Eu", "2a", 0, 0, 0], ["Y", "2b", 0.5, 0, 0.2177], ["Ni", "2a", 0, 0, 0.7867], ["Ni", "2b", 0.5, 0, 0.4254], ["Ge", "2a", 0, 0, 0.3566], ["Ge", "2a", 0, 0, 0.651], ["Ge", "2b", 0.5, 0, 0.5648], ["Ge", "2b", 0.5, 0, 0.8563]], "relaxed_in": "r²SCAN", "starting_structure": "a calculated one from the Open Quantum Materials Database"}, "values": {"sites": {"Eu": {"isomer_shift_mm_per_s": -8.3, "quadrupole_coupling_mm_per_s": 7.43, "Vzz_1e21_V_per_m2": 5.91, "asymmetry": 0.32, "Vzz_axis": "along c"}}}, "ground_state": {"method": "r²SCAN", "program": "dft", "energy_above_hull_meV_per_atom": 0, "magnetic_order": "antiferromagnetic"}, "notes_on_the_results": {"notes": ["No hyperfine field is given, since in our tests at Eu and Gd its contact part was 3 to 8 times the whole measured field."]}, "run_times": {"this_property": ["r²SCAN single point with electric field gradients, 2 runs (16 atoms, spin-polarised): 5.3 min (720 k-points) and 8.4 min (288 k-points) on 16 vCPUs."]}}